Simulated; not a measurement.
{"series": "AlN with n Er on cation sites, in a cell of 48 formula units, stress-free", "what_changes": "the number n", "about": "These values are gathered from the members' own records, and the series may have further members that aren't given here. A pair of members is compared in the methods that have both. The methods disagree on it if two put it in opposite orders, each by more than any stated margin, and it's otherwise too close to tell if one is within that margin. Signs are counted likewise. A percentage is null where the mean size is within the margin. Agreement between methods doesn't show that they're right.", "quantities": [{"quantity": "the rock salt phase's energy over the wurtzite phase's, in meV per formula unit", "methods_and_checks": ["DFT, from structures that the learned potential PET-MAD proposed. Each semilocal functional has its own relaxations, and any other method is a single point on those of r²SCAN+rVV10. Rock salt's cations are always quasi-random. The nearest checks against measurements follow, for r²SCAN+rVV10. The dopant's share past which rock salt is lower than wurtzite, against where it first appears in films: 33% off on 4 values (mark 25%). This missed our marks. It's 49% against 35 to 40% in AlScN, 37% against 58% in ZnMgO, and 19% against 30% in AlCrN."], "members": [{"member": "n = 0 (Al48N48)", "r²SCAN+rVV10": 300.9, "r²SCAN": 342.2, "PBEsol": 208.7, "LDA": 194.0, "HSE06": 290.4, "RPA@r²SCAN": 313.4}, {"member": "n = 2 (Al46Er2N48)", "r²SCAN+rVV10": 328.7, "r²SCAN": 370.8, "PBEsol": 231.7, "LDA": 219.3, "HSE06": 321.6}, {"member": "n = 4 (Al44Er4N48)", "r²SCAN+rVV10": 332.9, "r²SCAN": 375.5, "PBEsol": 235.0, "LDA": 223.6, "HSE06": 329.8}, {"member": "n = 8 (Al40Er8N48)", "r²SCAN+rVV10": 358.1, "r²SCAN": 401.0, "PBEsol": 260.6, "LDA": 251.5, "HSE06": 362.9}, {"member": "n = 12 (Al36Er12N48)", "r²SCAN+rVV10": 339.7, "r²SCAN": 380.5, "PBEsol": 251.1, "LDA": 242.5, "HSE06": 350.5}, {"member": "n = 16 (Al32Er16N48)", "r²SCAN+rVV10": 290.7, "r²SCAN": 325.8, "PBEsol": 217.0, "LDA": 208.0, "HSE06": 303.3}, {"member": "n = 20 (Al28Er20N48)", "note": "Its own record lists a doubt. In r²SCAN, the rock salt phase distorted past our own limit of 0.40 Å rms.", "r²SCAN+rVV10": 223.2, "PBEsol": 166.4, "LDA": 156.9, "HSE06": 241.6}, {"member": "n = 24 (Al24Er24N48)", "r²SCAN+rVV10": 195.7, "r²SCAN": 233.8, "PBEsol": 146.1, "LDA": 134.1, "HSE06": 225.6}], "agreement": {"margin": 2.0, "all methods": {"on_each_member's_sign": {"agree": 8, "disagree": 0}, "on_each_pair's_order": {"agree": 27, "disagree": 1}}, "PBEsol against r²SCAN+rVV10": {"on_each_member's_sign": {"agree": 8, "disagree": 0}, "on_each_pair's_order": {"agree": 27, "disagree": 1}, "mean_difference": -81.7, "mean_absolute_difference_as_percent_of_the_mean_size": 27.6, "mean_absolute_difference_in_changes_between_members_as_percent_of_their_mean_size": 32.8}, "LDA against r²SCAN+rVV10": {"on_each_member's_sign": {"agree": 8, "disagree": 0}, "on_each_pair's_order": {"agree": 27, "disagree": 1}, "mean_difference": -92.5, "mean_absolute_difference_as_percent_of_the_mean_size": 31.2, "mean_absolute_difference_in_changes_between_members_as_percent_of_their_mean_size": 33.7}, "HSE06 against r²SCAN+rVV10": {"on_each_member's_sign": {"agree": 8, "disagree": 0}, "on_each_pair's_order": {"agree": 27, "disagree": 1}, "mean_difference": 6.98, "mean_absolute_difference_as_percent_of_the_mean_size": 4.1, "mean_absolute_difference_in_changes_between_members_as_percent_of_their_mean_size": 24.7}, "r²SCAN against r²SCAN+rVV10": {"on_each_member's_sign": {"agree": 7, "disagree": 0}, "on_each_pair's_order": {"agree": 21, "disagree": 0}, "mean_difference": 40.4, "mean_absolute_difference_as_percent_of_the_mean_size": 13.2, "mean_absolute_difference_in_changes_between_members_as_percent_of_their_mean_size": 5.5}}}, {"quantity": "the wurtzite phase's gap, in eV", "methods_and_checks": ["DFT, from structures that the learned potential PET-MAD proposed. Each semilocal functional has its own relaxations, and any other method is a single point on those of r²SCAN+rVV10. The gap counts a defect's level. The nearest checks against measurements follow. The HSE06 gap, against AlScN, AlBN, AlYN and ZnMgO films: 12% off on 13 values (mark 10%); the changes are 39% off; 7 of 8 go the right way. This missed our marks."], "members": [{"member": "n = 0 (Al48N48)", "r²SCAN+rVV10": 4.89, "r²SCAN": 4.9, "PBEsol": 4.11, "LDA": 4.42, "HSE06": 5.63, "G₀W₀@r²SCAN": 6.42}, {"member": "n = 2 (Al46Er2N48)", "r²SCAN+rVV10": 4.67, "r²SCAN": 4.68, "PBEsol": 3.93, "LDA": 4.21, "HSE06": 5.43}, {"member": "n = 4 (Al44Er4N48)", "r²SCAN+rVV10": 4.27, "r²SCAN": 4.28, "PBEsol": 3.56, "LDA": 3.81, "HSE06": 5.03}, {"member": "n = 8 (Al40Er8N48)", "r²SCAN+rVV10": 4.0, "r²SCAN": 4.01, "PBEsol": 3.35, "LDA": 3.57, "HSE06": 4.74}, {"member": "n = 12 (Al36Er12N48)", "r²SCAN+rVV10": 3.53, "r²SCAN": 3.57, "PBEsol": 2.99, "LDA": 3.04, "HSE06": 4.27}, {"member": "n = 16 (Al32Er16N48)", "r²SCAN+rVV10": 3.31, "r²SCAN": 3.33, "PBEsol": 2.78, "LDA": 2.85, "HSE06": 4.03}, {"member": "n = 20 (Al28Er20N48)", "r²SCAN+rVV10": 3.05, "r²SCAN": 3.07, "PBEsol": 2.54, "LDA": 2.68, "HSE06": 3.73}, {"member": "n = 24 (Al24Er24N48)", "r²SCAN+rVV10": 2.82, "r²SCAN": 2.88, "PBEsol": 2.43, "LDA": 2.41, "HSE06": 3.54}], "agreement": {"margin": 0.03, "all methods": {"on_each_member's_sign": {"agree": 8, "disagree": 0}, "on_each_pair's_order": {"agree": 28, "disagree": 0}}, "r²SCAN against r²SCAN+rVV10": {"on_each_member's_sign": {"agree": 8, "disagree": 0}, "on_each_pair's_order": {"agree": 28, "disagree": 0}, "mean_difference": 0.0225, "mean_absolute_difference_as_percent_of_the_mean_size": 0.6, "mean_absolute_difference_in_changes_between_members_as_percent_of_their_mean_size": 2.1}, "PBEsol against r²SCAN+rVV10": {"on_each_member's_sign": {"agree": 8, "disagree": 0}, "on_each_pair's_order": {"agree": 28, "disagree": 0}, "mean_difference": -0.606, "mean_absolute_difference_as_percent_of_the_mean_size": 15.9, "mean_absolute_difference_in_changes_between_members_as_percent_of_their_mean_size": 17.5}, "LDA against r²SCAN+rVV10": {"on_each_member's_sign": {"agree": 8, "disagree": 0}, "on_each_pair's_order": {"agree": 28, "disagree": 0}, "mean_difference": -0.444, "mean_absolute_difference_as_percent_of_the_mean_size": 11.6, "mean_absolute_difference_in_changes_between_members_as_percent_of_their_mean_size": 4.7}, "HSE06 against r²SCAN+rVV10": {"on_each_member's_sign": {"agree": 8, "disagree": 0}, "on_each_pair's_order": {"agree": 28, "disagree": 0}, "mean_difference": 0.733, "mean_absolute_difference_as_percent_of_the_mean_size": 19.2, "mean_absolute_difference_in_changes_between_members_as_percent_of_their_mean_size": 3.2}}}, {"quantity": "the barrier to uniform reversal by the layered hexagonal structure, in meV per formula unit", "methods_and_checks": ["DFT, from structures that the learned potential PET-MAD proposed. Each semilocal functional has its own relaxations, and any other method is a single point on those of r²SCAN+rVV10. A barrier is its top over the starting state, so it leaves out the larger climb from any lower structure on the way. Barriers have no measured values. The nearest checks against measurements follow, for r²SCAN+rVV10. The steepest slope of a uniform reversal's energy against its polarisation, in stress-free cells, against alloy films' coercive fields: 4.0 times as large on 9 values (mark 50%). This missed our marks. In clamped AlScN it's 6 times. Films switch by nuclei and moving walls. That slope's relative changes, against those of coercive fields: the changes are 39% off; 12 of 14 go the right way. This met our marks."], "members": [{"member": "n = 0 (Al48N48)", "r²SCAN+rVV10": 226.2, "r²SCAN": 234.8, "PBEsol": 194.5, "LDA": 194.1, "HSE06": 223.6, "RPA@r²SCAN": 243.0}, {"member": "n = 2 (Al46Er2N48)", "r²SCAN+rVV10": 223.6, "r²SCAN": 232.6, "PBEsol": 188.5, "LDA": 187.6, "HSE06": 221.2}, {"member": "n = 4 (Al44Er4N48)", "r²SCAN+rVV10": 215.1, "r²SCAN": 224.4, "PBEsol": 177.8, "LDA": 176.6, "HSE06": 213.1}, {"member": "n = 8 (Al40Er8N48)", "r²SCAN+rVV10": 230.9, "r²SCAN": 240.2, "PBEsol": 186.7, "LDA": 185.7, "HSE06": 229.3}, {"member": "n = 12 (Al36Er12N48)", "r²SCAN+rVV10": 225.9, "r²SCAN": 234.7, "PBEsol": 182.8, "LDA": 182.4, "HSE06": 225.4}, {"member": "n = 16 (Al32Er16N48)", "r²SCAN+rVV10": 202.2, "r²SCAN": 209.9, "PBEsol": 162.7, "LDA": 162.2, "HSE06": 201.0}, {"member": "n = 20 (Al28Er20N48)", "r²SCAN+rVV10": 155.6, "r²SCAN": 162.8, "PBEsol": 122.8, "LDA": 122.0, "HSE06": 154.1}, {"member": "n = 24 (Al24Er24N48)", "r²SCAN+rVV10": 138.1, "r²SCAN": 146.1, "PBEsol": 108.2, "LDA": 106.6, "HSE06": 140.7}], "agreement": {"margin": 2.0, "all methods": {"on_each_member's_sign": {"agree": 8, "disagree": 0}, "on_each_pair's_order": {"agree": 24, "disagree": 2, "too_close_to_tell": 2}}, "r²SCAN against r²SCAN+rVV10": {"on_each_member's_sign": {"agree": 8, "disagree": 0}, "on_each_pair's_order": {"agree": 27, "disagree": 0, "too_close_to_tell": 1}, "mean_difference": 8.49, "mean_absolute_difference_as_percent_of_the_mean_size": 4.2, "mean_absolute_difference_in_changes_between_members_as_percent_of_their_mean_size": 2.4}, "PBEsol against r²SCAN+rVV10": {"on_each_member's_sign": {"agree": 8, "disagree": 0}, "on_each_pair's_order": {"agree": 24, "disagree": 2, "too_close_to_tell": 2}, "mean_difference": -36.7, "mean_absolute_difference_as_percent_of_the_mean_size": 18.2, "mean_absolute_difference_in_changes_between_members_as_percent_of_their_mean_size": 16.6}, "LDA against r²SCAN+rVV10": {"on_each_member's_sign": {"agree": 8, "disagree": 0}, "on_each_pair's_order": {"agree": 24, "disagree": 2, "too_close_to_tell": 2}, "mean_difference": -37.5, "mean_absolute_difference_as_percent_of_the_mean_size": 18.6, "mean_absolute_difference_in_changes_between_members_as_percent_of_their_mean_size": 16.1}, "HSE06 against r²SCAN+rVV10": {"on_each_member's_sign": {"agree": 8, "disagree": 0}, "on_each_pair's_order": {"agree": 27, "disagree": 0, "too_close_to_tell": 1}, "mean_difference": -1.15, "mean_absolute_difference_as_percent_of_the_mean_size": 0.9, "mean_absolute_difference_in_changes_between_members_as_percent_of_their_mean_size": 4.5}}}, {"quantity": "the barrier on the lowest free path found, in meV per formula unit", "methods_and_checks": ["DFT, from structures that the learned potential PET-MAD proposed. Each semilocal functional has its own relaxations, and any other method is a single point on those of r²SCAN+rVV10. A barrier is its top over the starting state, so it leaves out the larger climb from any lower structure on the way. On a free path the rows of atoms needn't reverse in step, so its barrier depends on the cell's size. The main method is r²SCAN+rVV10. The other methods have only the saddle that is highest in the main one. Barriers have no measured values. The nearest checks against measurements follow, for r²SCAN+rVV10. The steepest slope of a uniform reversal's energy against its polarisation, in stress-free cells, against alloy films' coercive fields: 4.0 times as large on 9 values (mark 50%). This missed our marks. In clamped AlScN it's 6 times. Films switch by nuclei and moving walls. That slope's relative changes, against those of coercive fields: the changes are 39% off; 12 of 14 go the right way. This met our marks."], "members": [{"member": "n = 0 (Al48N48)", "r²SCAN+rVV10": 95.0, "r²SCAN": 91.4, "PBEsol": 92.5, "LDA": 96.0, "HSE06": 92.0}, {"member": "n = 2 (Al46Er2N48)", "r²SCAN+rVV10": 84.5, "r²SCAN": 80.9, "PBEsol": 83.0, "LDA": 86.3, "HSE06": 81.3}, {"member": "n = 4 (Al44Er4N48)", "r²SCAN+rVV10": 75.0, "r²SCAN": 71.5, "PBEsol": 73.3, "LDA": 76.6, "HSE06": 70.8}, {"member": "n = 8 (Al40Er8N48)", "r²SCAN+rVV10": 67.9, "r²SCAN": 63.4, "PBEsol": 67.3, "LDA": 71.0, "HSE06": 61.3}, {"member": "n = 12 (Al36Er12N48)", "r²SCAN+rVV10": 66.9, "r²SCAN": 61.8, "PBEsol": 66.5, "LDA": 70.8, "HSE06": 58.9}, {"member": "n = 16 (Al32Er16N48)", "r²SCAN+rVV10": 40.5, "r²SCAN": 35.1, "PBEsol": 41.9, "LDA": 45.9, "HSE06": 30.7}, {"member": "n = 20 (Al28Er20N48)", "r²SCAN+rVV10": 43.4, "r²SCAN": 39.9, "PBEsol": 42.1, "LDA": 45.0, "HSE06": 34.8}, {"member": "n = 24 (Al24Er24N48)", "r²SCAN+rVV10": 41.5, "r²SCAN": 39.2, "PBEsol": 38.3, "LDA": 40.0, "HSE06": 35.5}], "agreement": {"margin": 2.0, "all methods": {"on_each_member's_sign": {"agree": 8, "disagree": 0}, "on_each_pair's_order": {"agree": 24, "disagree": 1, "too_close_to_tell": 3}}, "r²SCAN against r²SCAN+rVV10": {"on_each_member's_sign": {"agree": 8, "disagree": 0}, "on_each_pair's_order": {"agree": 25, "disagree": 0, "too_close_to_tell": 3}, "mean_difference": -3.94, "mean_absolute_difference_as_percent_of_the_mean_size": 6.1, "mean_absolute_difference_in_changes_between_members_as_percent_of_their_mean_size": 4.7}, "PBEsol against r²SCAN+rVV10": {"on_each_member's_sign": {"agree": 8, "disagree": 0}, "on_each_pair's_order": {"agree": 24, "disagree": 0, "too_close_to_tell": 4}, "mean_difference": -1.23, "mean_absolute_difference_as_percent_of_the_mean_size": 2.4, "mean_absolute_difference_in_changes_between_members_as_percent_of_their_mean_size": 6.7}, "LDA against r²SCAN+rVV10": {"on_each_member's_sign": {"agree": 8, "disagree": 0}, "on_each_pair's_order": {"agree": 24, "disagree": 0, "too_close_to_tell": 4}, "mean_difference": 2.11, "mean_absolute_difference_as_percent_of_the_mean_size": 3.9, "mean_absolute_difference_in_changes_between_members_as_percent_of_their_mean_size": 9.8}, "HSE06 against r²SCAN+rVV10": {"on_each_member's_sign": {"agree": 8, "disagree": 0}, "on_each_pair's_order": {"agree": 25, "disagree": 0, "too_close_to_tell": 3}, "mean_difference": -6.18, "mean_absolute_difference_as_percent_of_the_mean_size": 9.6, "mean_absolute_difference_in_changes_between_members_as_percent_of_their_mean_size": 12.5}}}, {"quantity": "the polarisation that reverses by the layered hexagonal structure, in μC/cm²", "methods_and_checks": ["DFT, from structures that the learned potential PET-MAD proposed. Each semilocal functional has its own relaxations, and any other method is a single point on those of r²SCAN+rVV10. The nearest checks against measurements follow, for r²SCAN+rVV10. The polarisation, against the remanent one of AlScN, AlBN, AlYN, AlGdN, GaScN and ZnMgO films: 7% off on 15 values (mark 10%); the changes are 37% off; 6 of 6 go the right way. This met our marks."], "members": [{"member": "n = 0 (Al48N48)", "r²SCAN+rVV10": 135.0, "r²SCAN": 134.7, "PBEsol": 133.8, "LDA": 136.0}, {"member": "n = 2 (Al46Er2N48)", "r²SCAN+rVV10": 131.8, "r²SCAN": 131.5, "PBEsol": 130.6, "LDA": 132.7}, {"member": "n = 4 (Al44Er4N48)", "r²SCAN+rVV10": 127.5, "r²SCAN": 127.3, "PBEsol": 126.4, "LDA": 128.4}, {"member": "n = 8 (Al40Er8N48)", "r²SCAN+rVV10": 120.9, "r²SCAN": 120.8, "PBEsol": 119.8, "LDA": 121.6}, {"member": "n = 12 (Al36Er12N48)", "r²SCAN+rVV10": 113.7, "r²SCAN": 113.7, "PBEsol": 112.6, "LDA": 114.2}, {"member": "n = 16 (Al32Er16N48)", "r²SCAN+rVV10": 107.5, "r²SCAN": 107.7, "PBEsol": 106.3, "LDA": 107.7}, {"member": "n = 20 (Al28Er20N48)", "r²SCAN+rVV10": 101.0, "r²SCAN": 101.6, "PBEsol": 99.9, "LDA": 101.0}, {"member": "n = 24 (Al24Er24N48)", "r²SCAN+rVV10": 87.0, "r²SCAN": 88.4, "PBEsol": 85.9, "LDA": 86.1}], "agreement": {"margin": 0.3, "all methods": {"on_each_member's_sign": {"agree": 8, "disagree": 0}, "on_each_pair's_order": {"agree": 28, "disagree": 0}}, "r²SCAN against r²SCAN+rVV10": {"on_each_member's_sign": {"agree": 8, "disagree": 0}, "on_each_pair's_order": {"agree": 28, "disagree": 0}, "mean_difference": 0.162, "mean_absolute_difference_as_percent_of_the_mean_size": 0.3, "mean_absolute_difference_in_changes_between_members_as_percent_of_their_mean_size": 3.2}, "PBEsol against r²SCAN+rVV10": {"on_each_member's_sign": {"agree": 8, "disagree": 0}, "on_each_pair's_order": {"agree": 28, "disagree": 0}, "mean_difference": -1.14, "mean_absolute_difference_as_percent_of_the_mean_size": 1.0, "mean_absolute_difference_in_changes_between_members_as_percent_of_their_mean_size": 0.3}, "LDA against r²SCAN+rVV10": {"on_each_member's_sign": {"agree": 8, "disagree": 0}, "on_each_pair's_order": {"agree": 28, "disagree": 0}, "mean_difference": 0.412, "mean_absolute_difference_as_percent_of_the_mean_size": 0.6, "mean_absolute_difference_in_changes_between_members_as_percent_of_their_mean_size": 3.6}}}]}